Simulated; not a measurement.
{"formula": "YbSn", "space_group": "P4/mmm", "property": "optical response and colour of a metal", "method": {"name": "r²SCAN", "program": "dft", "known_error": "In our tests on 21 metals, its reflectance near 633 nm missed the measured one by 4 percentage points in the median, but by 19 to 28 in copper, TiN and AuAl₂, and in an earlier test by 38 in VN."}, "notes": ["The spectrum is that of independent particles, without local fields or spin–orbit coupling. The free electrons' damping isn't calculated, but taken as 0.1 eV. The transitions between bands are smeared by 0.1 eV, and their lifetimes, which would smooth peaks and dips, are left out.", "A reflectance is a flat surface's at normal incidence, and the colour is that of its mirror reflection in daylight. They and ε are means over polarisations. The film is free-standing and has that mean ε, and the sunlight is AM1.5G. The sphere is far smaller than the wavelength, and a value for a range is a mean over photon energy. The dip is the lowest clear local minimum from 390 to 750 nm, and its place is only rough.", "Correlation, which makes the electrons of a narrow f band heavier, is left out, so the real plasma energies are probably lower. r²SCAN misplaces the f levels of Yb, so the transitions from or to them are unreliable.", "The lowest plasmon is taken as the first energy at which ε₁ rises through zero with an ε₂ under 2, or under 5 if that zero is sharp. The strongest peak of energy loss can lie far higher. Over 8 eV ε₁ often grazes zero, so the plasmon can be many eV wide, and another zero could have counted. Its energy hasn't been tested against measurement.", "The remaining notes are on the crystal's structure and ground state.", "A real form can lie above another if it is made at high pressure or temperature. DFT can also misrank two forms, as r²SCAN puts rutile above anatase, and hcp Co above bcc.", "r²SCAN binds trivalent Yb too weakly, by about 0.6 eV for each Yb atom beyond its usual error, and divalent YbCl₂ by 0.4, in our tests against measurement. It also puts Yb's filled 4f levels too high, which narrows the gap of a compound of divalent Yb or closes it."], "caution": "The crystal's structure or ground state is in some doubt; see the notes after the results.", "structure": {"cell": {"a": 3.461, "c": 4.408}, "sites": [["Yb", "1a", 0, 0, 0], ["Sn", "1d", 0.5, 0.5, 0.5]], "relaxed_in": "r²SCAN", "starting_structure": "a measured one from the Crystallography Open Database"}, "values": {"unscreened_plasma_energy_of_free_electrons_eV": 4.7, "least_unscreened_plasma_energy_over_polarisations_eV": 3.09, "polarisation_of_plasmon_and_onset": "across c", "lowest_plasmon_eV": 13.14, "interband_onset_eV": null, "reflectance_percent": {"450 nm": 51, "550 nm": 51, "633 nm": 53, "650 nm": 55}, "permittivity_at_633_nm": {"ε1": -3.4, "ε2": 13}, "dip_in_reflectance": {"wavelength_nm": 410, "reflectance_percent": 49}, "interband_ε2": {"0.5 eV": 50, "0.75 eV": 50, "1 eV": 53, "1.25 eV": 24, "1.5 eV": 17, "2 eV": 13, "3 eV": 12, "5 eV": 6.7}, "plasmonic_quality_−ε1/ε2_at_633_nm": 0.26, "colour_CIELAB": {"L*": 77, "a*": 0, "b*": 0, "C*": 1}, "sunlight_absorbed_by_an_opaque_piece_percent": 38, "daylight_through_a_10_nm_film_percent": 30, "width_of_hyperbolic_range_eV": 0.0, "absorption_of_a_small_sphere_in_water_um2_per_um3": {"400 to 700 nm": 18, "700 to 1350 nm": 5.1}, "mean_interband_ε2_from_800_to_2500_nm": 39}, "ground_state": {"method": "r²SCAN", "program": "dft", "energy_above_hull_meV_per_atom": 13, "magnetic_order": "none"}, "notes_on_the_results": {"notes": ["The free electrons' plasma energy is 4.70 eV (5.3 across c and 3.1 along c). The plasmon is given for light polarised across c, where the crystal conducts best. With the transitions between bands, the lowest plasmon lies at 13.14 eV, where that polarisation's ε₁ rises through zero and ε₂, with the free electrons' part, is 0.33.", "Up to 8 eV, the mean ε₂ of the transitions between bands has a local peak of 56 at 0.9 eV. For light polarised across c, the ε₂ of the transitions between bands is already over 1 at 0.3 eV, the lowest energy that is looked at, so no onset is given. A clear window, in which it stays under 1 just above the plasmon, is looked for only where the plasmon lies under 5 eV.", "At 633 nm, by axis, ε is −6.0 + 13i across c and 1.8 + 12i along c. Depending on the polarisation, it reflects 58% across c and 43% along c, a contrast of 15 points.", "The absorption of a small sphere of it in water has no strong, clear peak between 0.5 and 5 eV, but rises to 82 μm² per μm³ by 5 eV. The sphere's plasmon needs ε₁ near −3.5 and a small ε₂.", "From 1.32 eV to 3.38 eV, ε₁ is negative for one polarisation and positive for another, and that is the widest of several such stretches. But to count as hyperbolic it has to be larger in size than ε₂ in both, and no such range is 0.05 eV wide. Within that stretch it comes nearest at 3.04 eV, where ε is −4.0 + 12i across c and 4.0 + 12i along c.", "The remaining notes are on the crystal's structure and ground state.", "The crystal lies 13 meV per atom above another structure of this formula, one built by analogy with a form of CaSn, in space group Cmcm.", "Spin–orbit coupling takes the ground state's density of states at the Fermi level from 0.61 to 0.91 per eV per atom. So large a change may come from a sharp peak, and is then unreliable."]}, "run_times": {"this_property": ["r²SCAN single point with independent-particle optics (2 atoms, 1,134 k-points, 21 empty bands): 5.7 min on 4 vCPUs (AMD EPYC)."]}}